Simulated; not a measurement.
{"formula": "BaAl3", "space_group": "Pmma", "property": "Bader charges", "method": {"name": "r²SCAN, with Bader's analysis of the density", "program": "our DFT code", "known_error": "In our tests on over 100 crystals, our DFT code's and VASP's mean charges of an element differed by 0.01 e in the median, and by about 0.3 e at most, in perchlorates, where our DFT code's match a calculation with all the electrons."}, "notes": ["Sites are numbered by element in the order of the structure's list, and are given only where an element's atoms differ by 0.05 e or more.", "A Bader charge is not an oxidation state: in a salt it's usually smaller, and in an alloy it also counts how the atoms share the space.", "Our own script averages the atoms' charges, and gives any maximum of the density on a bond between two like atoms of a non-metal or metalloid to those atoms.", "Electrons between the atoms, as in an electride, count as an atom's unless the density has a maximum there."], "structure": {"cell": {"a": 5.752, "b": 4.385, "c": 8.119}, "sites": [["Ba", "2e", 0.25, 0, 0.3353], ["Al", "2b", 0, 0.5, 0], ["Al", "2e", 0.25, 0, 0.9113], ["Al", "2f", 0.25, 0.5, 0.7116]], "relaxed_in": "r²SCAN", "starting_structure": "a calculated one from the Alexandria database"}, "values": {"mean_charges_e": {"Ba": 1.13, "Al": -0.38}, "charges_of_unlike_sites_e": {"Al1": -0.24, "Al2": -0.42, "Al3": -0.46}, "mean_basin_volumes_Å3": {"Ba": 29.6, "Al": 24.2}}, "ground_state": {"method": "r²SCAN", "program": "our DFT code", "energy_above_hull_meV_per_atom": 50, "magnetic_order": "none"}, "run_times": {"this_property": ["Our DFT code, r²SCAN single point with Bader charges (8 atoms, 450 k-points): 33 s on 4 vCPUs (Intel Xeon)."]}}